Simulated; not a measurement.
{"formula": "La5Sn3C", "space_group": "P6_3/mcm", "property": "electric field gradients and quadrupole couplings", "method": {"name": "r²SCAN", "program": "dft", "known_error": "In our tests on 74 crystals, none a known magnet or with a U, 83 quadrupole couplings lay typically 10% from the measured ones, but small ones can be far off, and in four salts with nearly degenerate d orbitals Fe's Mössbauer splittings were mostly 1.6 to 3 times too large."}, "notes": ["The gradients are for atoms at rest. Vzz is the tensor's principal value of largest size. A coupling is the size of eQVzz/h, for the isotope's tabulated quadrupole moment Q (Stone, IAEA, INDC(NDS)-0833, 2021). A site's number counts its element's sites in the structure's order.", "Spin–orbit coupling is left out, which can move the gradients at and beside Sn. In our tests it moved some heavy elements' by next to nothing, and Bi's in Bi₂Se₃ by over half.", "The gradients are those of the magnetic state, whose order, uneven filling of the orbitals or slight distortion can give a site a gradient or an asymmetry that the structure's symmetry forbids. Where it makes a site's atoms differ, the largest is given. An NQR line leaves out the hyperfine field of that order, which would split it."], "caution": "Some of these results are doubtful; see the notes after them.", "values": {"sites": {"La1": {"Vzz_1e21_V_per_m2": 4.33, "asymmetry": 0.0, "Vzz_axis": "along c (towards a neighbouring La)", "isotope": "139La", "quadrupole_coupling_size_MHz": 21.6, "highest_NQR_line_MHz": 4.62}, "La2": {"Vzz_1e21_V_per_m2": -8.7, "asymmetry": 0.69, "Vzz_axis": "at right angles to c", "isotope": "139La", "quadrupole_coupling_size_MHz": 43.4, "highest_NQR_line_MHz": 8.82}, "Sn": {"Vzz_1e21_V_per_m2": 16.4, "asymmetry": 0.41}, "C": {"Vzz_1e21_V_per_m2": -0.88, "asymmetry": 0.0}}}, "structure": {"cell": {"a": 9.503, "c": 7.036}, "sites": [["La", "4d", "1/3", "2/3", 0], ["La", "6g", 0.2126, 0, 0.25], ["Sn", "6g", 0.5858, 0, 0.25], ["C", "2b", 0, 0, 0]], "relaxed_in": "r²SCAN", "starting_structure": "a calculated one from the Materials Project"}, "ground_state": {"method": "r²SCAN", "program": "dft", "energy_above_hull_meV_per_atom": 47, "magnetic_order": "ferromagnetic"}, "notes_on_the_results": {"notes": ["At Sn and C, a coarser mesh of k-points may change the gradient by up to a quarter, or by 0.04 × 10²¹ V/m² where it is small.", "The remaining notes are on the crystal's structure and ground state.", "DFT often gives a metal weak moments that the real one lacks, so this one's may not be real."]}, "run_times": {"this_property": ["r²SCAN single point with electric field gradients, 2 runs (18 atoms, spin-polarised): 41 s (189 k-points) and 54 s (441 k-points) on 16 vCPUs (AMD EPYC)."]}}